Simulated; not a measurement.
{"formula": "HfPd3", "space_group": "P6_3/mmc", "property": "relaxed structure and ground state", "method": {"name": "r²SCAN+D4", "program": "dft", "in_general": "The crystal is relaxed with density functional theory in a plane-wave PAW code, using r²SCAN+D4, with spin. That is r²SCAN, a meta-GGA functional, with the D4 correction for dispersion forces. DFT starts from a learned potential's guess (PET-MAD or PET-OMat) where that lies near the starting structure, and from the starting structure too where the guess goes far. A few collinear magnetic orders are tried wherever a moment survives, and the relaxation keeps the starting symmetry unless such an order lowers it. All this is at 0 K, for perfectly ordered crystals, without zero-point energy, spin–orbit coupling or a Hubbard U. D4 adds an attraction between pairs of atoms, whose strength goes by their elements, their numbers of neighbours and their estimated charges, and a term for triples. For many elements the pairs' strength can change abruptly with the number of neighbours, which put steps of up to 40 meV per atom in the energies of their measured crystals as we scaled the cells. Such steps turned up with Be, Na, Mg, K, Ca, Cr, Mn, Fe, Co, Ni, Rb, Sr, Tc, Ru, Pd, In, Sn, Cs, Ba, Eu, Re, Os, Tl and Pb, though seldom with some of them. Smaller ones, of up to about 7 meV per atom, also turned up with some of the other elements, most often Mo and W."}, "notes": ["The dispersion term of r²SCAN+D4 can change abruptly with an atom's number of neighbours. As we scaled measured crystals' cells, this put steps of up to 23 meV per atom in the energies of some with Pd. We didn't check this crystal or its elements' references for such a step. One could make its cell and energy wrong."], "values": {"volume_Å3_per_atom": 15.68, "density_g_per_cm3": 13.18, "formation_energy_eV_per_atom": -0.88, "band_gap_eV": 0.0, "magnetic_order": "none"}, "structure": {"cell": {"a": 5.609, "c": 9.208}, "sites": [["Hf", "2a", 0, 0, 0], ["Hf", "2c", "1/3", "2/3", 0.25], ["Pd", "6g", 0.5, 0, 0], ["Pd", "6h", 0.8309, 0.6618, 0.25]], "relaxed_in": "r²SCAN+D4", "starting_structure": "a measured one from the Crystallography Open Database", "before_relaxation": {"space_group": "P6_3/mmc", "cell": {"a": 5.595, "c": 9.192}, "sites": [["Hf", "2a", 0, 0, 0], ["Hf", "2c", "1/3", "2/3", 0.25], ["Pd", "6g", 0.5, 0, 0], ["Pd", "6h", 0.833, 0.666, 0.25]]}}, "measured": ["Measured at an unlisted temperature: a = 5.595 Å and c = 9.192 Å (Transactions of the Metallurgical Society of AIME 215, 976, 1959; COD 1523506). The relaxed volume is 0.7% larger. In the measured cell, the relaxed fractional coordinates put every atom within 0.02 Å of its measured place."], "notes_on_the_results": {"notes": ["Relaxed HfPd₃: space group P6_3/mmc, 16 atoms in the primitive cell, 15.68 Å³ per atom, 13.18 g/cm³", "Neighbours: Hf1 has 12 Pd (6 at 2.80 and 6 at 2.83 Å) [cuboctahedron]. Hf2 has 12 Pd (6 at 2.80 and 6 at 2.81 Å) [anticuboctahedron]. Pd1 has 4 Hf (2 at 2.80 and 2 at 2.81 Å) and 8 Pd (4 at 2.80 and 4 at 2.81 Å) [cuboctahedron]. Pd2 has 8 Pd (2 at 2.76, 4 at 2.81 and 2 at 2.84 Å) and 4 Hf (2 at 2.80 and 2 at 2.83 Å) [anticuboctahedron]. The shortest Hf–Hf distance is 3.97 Å.", "Formation energy: −0.880 eV per atom, from hcp Hf (space group P6_3/mmc) and fcc Pd (space group Fm-3m, ferromagnetic in r²SCAN+D4, unlike the real metal; the moments lower it by about 10 meV per atom).", "Magnetism: no moments. No lower state came from starting with parallel spins.", "Band gap (r²SCAN+D4): none, so it is a metal. Its electrons could fill whole bands, but these overlap the next by at least 1.11 eV. The density of states at the Fermi level, averaged over about 0.1 eV, is 0.15 per eV per atom."]}, "run_times": {"this_calculation": ["r²SCAN+D4 single point, 5 runs (16 atoms): from 20 s (48 k-points, spin-polarised) to 41 s (196 k-points, spin-polarised, light settings) on 4 vCPUs (Intel Xeon), summing to 2.6 min.", "r²SCAN+D4 relaxation (16 atoms, 196 k-points, 4 steps): 24 s on 16 vCPUs (Intel Xeon).", "r²SCAN+D4 single point with band energies (16 atoms, 245 k-points, bands at 90 k-points): 42 s on 16 vCPUs (Intel Xeon).", "Together these used 28 vCPU-minutes."]}}